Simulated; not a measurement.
{"formula": "Cu3Au3Al2", "space_group": "Immm", "property": "optical response and colour of a metal", "method": {"name": "r²SCAN", "program": "dft", "known_error": "In our tests on 21 metals, its reflectance near 633 nm missed the measured one by 4 percentage points in the median, but by 19 to 28 in copper, TiN and AuAl₂, and in an earlier test by 38 in VN."}, "notes": ["The spectrum is that of independent particles, without local fields or spin–orbit coupling. The free electrons' damping isn't calculated, but taken as 0.1 eV. The transitions between bands are smeared by 0.1 eV, and their lifetimes, which would smooth peaks and dips, are left out.", "A reflectance is a flat surface's at normal incidence, and the colour is that of its mirror reflection in daylight. They and ε are means over polarisations. The film is free-standing and has that mean ε, and the sunlight is AM1.5G. The sphere is far smaller than the wavelength, and a value for a range is a mean over photon energy. The dip is the lowest clear local minimum from 390 to 750 nm, and its place is only rough.", "r²SCAN puts the filled d bands of Cu and Au too high, so any transitions from them begin too low, in a true metal by some tenths of an eV.", "The lowest plasmon is taken as the first energy at which ε₁ rises through zero with an ε₂ under 2, or under 5 if that zero is sharp. The strongest peak of energy loss can lie far higher. Over 8 eV ε₁ often grazes zero, so the plasmon can be many eV wide, and another zero could have counted. Its energy hasn't been tested against measurement."], "structure": {"cell": {"a": 4.543, "b": 4.608, "c": 11.209}, "sites": [["Cu", "2a", 0, 0, 0], ["Cu", "4j", 0.5, 0, 0.3829], ["Au", "2c", 0.5, 0.5, 0], ["Au", "4j", 0.5, 0, 0.1408], ["Al", "4i", 0, 0, 0.2495]], "relaxed_in": "r²SCAN", "starting_structure": "a calculated one from the Alexandria database"}, "values": {"unscreened_plasma_energy_of_free_electrons_eV": 7.65, "least_unscreened_plasma_energy_over_polarisations_eV": 6.99, "polarisation_of_plasmon_and_onset": "along a", "lowest_plasmon_eV": 13.03, "interband_onset_eV": null, "reflectance_percent": {"450 nm": 46, "550 nm": 70, "633 nm": 80, "650 nm": 81}, "permittivity_at_633_nm": {"ε1": -15, "ε2": 8.6}, "dip_in_reflectance": {"wavelength_nm": 440, "reflectance_percent": 46}, "interband_ε2": {"0.5 eV": 67, "0.75 eV": 43, "1 eV": 36, "1.25 eV": 21, "1.5 eV": 14, "2 eV": 7.4, "3 eV": 9.4, "5 eV": 4.7}, "plasmonic_quality_−ε1/ε2_at_633_nm": 1.8, "colour_CIELAB": {"L*": 86, "a*": 4, "b*": 21, "C*": 21}, "sunlight_absorbed_by_an_opaque_piece_percent": 24, "daylight_through_a_10_nm_film_percent": 43, "width_of_hyperbolic_range_eV": 0.0, "absorption_of_a_small_sphere_in_water_um2_per_um3": {"400 to 700 nm": 25, "700 to 1350 nm": 2.1}, "mean_interband_ε2_from_800_to_2500_nm": 33}, "ground_state": {"method": "r²SCAN", "program": "dft", "energy_above_hull_meV_per_atom": 76, "magnetic_order": "none"}, "notes_on_the_results": {"notes": ["The free electrons' plasma energy is 7.65 eV (8.0 along a, 7.9 along b and 7.0 along c). The plasmon is given for light polarised along a, where the crystal conducts best. That polarisation's ε₁ first rises through zero at 9.39 eV, but with an ε₂ of 2.8 that is too damped to count as a plasmon. With such a loss a zero counts only if its width is under a fifth of its energy, and this one's width is more than that energy. The lowest zero that is sharp, or has little loss, is the plasmon at 13.03 eV.", "Up to 8 eV, the mean ε₂ of the transitions between bands has a local peak of 10 at 3.4 eV. For light polarised along a, the ε₂ of the transitions between bands is already over 1 at 0.3 eV, the lowest energy that is looked at, so no onset is given. A clear window, in which it stays under 1 just above the plasmon, is looked for only where the plasmon lies under 5 eV.", "At 633 nm, depending on the polarisation, it reflects 78% along a, 80% along b and 83% along c, a contrast of 5 points.", "Between 0.5 and 5 eV, a small sphere of it in water absorbs with its most prominent peak at 2.37 eV, where its cross-section for each volume is 38 μm² per μm³ and ε is −3.4 + 4.1i for the polarisation that absorbs most. By 5 eV that cross-section has risen further, to 97. The sphere's plasmon needs ε₁ near −3.5 and a small ε₂.", "From 2.60 eV to 3.44 eV, ε₁ is negative for one polarisation and positive for another. But to count as hyperbolic it has to be larger in size than ε₂ in both, and no such range is 0.05 eV wide. Within that stretch it comes nearest at 2.84 eV, where ε is −4.2 + 9.1i along a, −4.1 + 8.6i along b and 3.6 + 7.6i along c."]}, "run_times": {"this_property": ["r²SCAN single point with independent-particle optics (8 atoms, 480 k-points, 240-point k-mesh for the optics, 99 bands, k·p interpolation between the k-points): 56 s on 4 vCPUs (AMD EPYC)."]}}